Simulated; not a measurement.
{"film": "amorphous In–Ga oxide (In:Ga = 1:5)", "defect": "an oxygen vacancy", "method": "Plane-wave PAW DFT in VASP 6.6.1, with the potentials In_d, Ga_d_GW, Zn, O and H, at 450 eV, in a periodic amorphous cell of about 72 metal atoms, made self-consistent at the one k-point (¼, ¼, ¼). Each run begins with a rough one in PBEsol, which in a charged cell gives a BRMIX warning, as it starts from neutral atoms. Every run is a single point at a structure that r²SCAN relaxed in our DFT code, in a cell that a learned potential had quenched. A defect's structure is a minimum from a search about one site. It needn't be the lowest there, nor its charge the stable one. The cell has one defect for about 100 O, and a uniform background cancels any charge. Its O are matched to the perfect film's by the least movement, which also names any vacant site, and a distance from the defect is from the nearest of that site and its H. The O K edge is the absorption of X-rays by one O's 1s electron, in the dipole approximation, as the mean of three polarisations. The cell is made self-consistent, without spin, with a whole 1s electron or half of one taken from that O and from the cell, in the meta-GGA r²SCAN or LAK. With that density held, the empty levels are found at four special k-points. A line's energy is its level, plus the cost in total energy of the whole hole in the same functional, plus one constant for each method, which puts crystalline ZnO's highest peak at 537.6 eV, the median of seven published spectra, which span 1.1 eV. Lines are Gaussians, 1 eV wide at half height, and there are no vibrations or excitations of a second electron. Everything is for 528 to 548 eV. The edge is where the cross-section first reaches 0.25 Mb, the mean energy is weighted by it, and a peak is a maximum that stands out by 3% of the highest. An initial-state shift is the depth of r²SCAN's 1s level with no hole, less the mean in the perfect cell. For that, the levels of the half of the atoms that lie furthest from the defect are aligned with the perfect cell's. The O is the hydroxyl's, or at a vacancy the one within 4 Å whose level the vacancy changes most, up or down. It's compared with the O at the same site of the perfect film. A film's spectrum would be the mean over all its O. The initial-state shifts aren't corrected for the charged defect's periodic images or background. In, Ga and Zn count as bonded to O within 2.65, 2.35 and 2.5 Å, and to H within 2.45, 2.2 and 2.25, and H to O within 1.3.", "film's_making": "The film is modelled by 8 cubic, periodic and stoichiometric cells of 180 atoms, with no surface and no hydrogen of their own. A learned potential cooled each from a melt, at 10 K/ps from 1,900 to 700 K, at no pressure. r²SCAN relaxed the cells to zero pressure, though a cube keeps a shear stress of about 1 GPa, and aged them: it put a vacancy (neutral, and +2) or a proton at each O, or a hydride beside each metal atom, relaxed, undid that and relaxed again, and kept any form that was over 0.04 eV lower with no O–O or metal–metal bond. A wider search can still find lower ones. A sputtered or ALD film isn't made so, and its structure may differ.", "known_errors": "At three sites in r²SCAN with a whole hole, a 3×3×3 mesh in place of the four k-points changed the cross-section by 1% on average, and moved the edge and peaks by at most 0.1 eV, though a faint peak can come or go. No larger cell was tried, and no second code has repeated a spectrum.", "lab_check": "Six measured peaks of crystalline β-Ga₂O₃, In₂O₃ and Mg(OH)₂ were compared with our nearest ones. On the scale that we had fixed beforehand, from the highest peaks of ZnO and MgO, r²SCAN's with a whole hole were 1.0 eV off on average, or 30% of the peaks' spacing, which misses our bar of 15%. That matched different peaks of MgO, so after seeing the spectra we set the scale here on ZnO alone. On it the miss is 0.5 eV (15%) with a whole hole in either functional, which is no fresh test. Half a hole does as well on the oxides, but gives no separate first peak in the hydroxide. The heights weren't checked, and we found no measured spectrum of a film like these or of a defect.", "series": "O K edges: oxygen vacancies in amorphous In–Ga oxide (In:Ga = 1:5)", "cell": {"name": "cell 8, site 131, from a later search", "atoms_with_no_defect": "In12 Ga60 O108", "side_Å": 12.98, "film's_density_g/cm³": 5.5}, "charge": "+2", "metals_about_the_vacant_site_in_the_perfect_film": "Ga2", "atoms_within_4_Å_of_the_defect_or_described_below,_by_their_numbers_in_this_cell,_xyz_in_Å": "the vacant site: 0.00 0.00 0.00; O 145: -0.66 -1.28 0.61; Ga 27: 2.35 0.23 -1.35; Ga 48: -1.45 -0.93 2.13; O 96: -1.86 0.90 1.87; Ga 55: -1.27 -2.55 -0.45; Ga 40: -2.39 1.60 0.19; O 122: 1.59 1.86 -1.63; O 142: -0.36 -2.19 -1.98; O 77: 2.98 -0.17 0.26; O 104: -1.21 2.85 -0.32; Ga 30: 0.34 3.12 -1.20; O 85: -3.32 0.22 -0.59; O 152: 2.20 -1.18 -2.48; O 165: 2.01 -3.00 -0.19; Ga 54: 1.43 -2.74 -1.95", "about_this_form": ["The film doesn't go back once this defect is undone, so its changes include a lasting rearrangement."], "O": "atom 145", "is": "the most changed O within 4 Å", "neighbours_(and_how_many_O_each_metal_has)": "Ga at 1.75 Å (4 O), Ga at 1.76 Å (4 O)", "from_the_defect_Å": 1.56, "in_the_perfect_film": "Ga at 1.83 Å (4 O), Ga at 1.87 Å (4 O), Ga at 1.87 Å (4 O)", "moved_from_there_Å": 1.14, "initial-state_shift_in_r²SCAN_eV": -1.01, "of_which_the_change_from_the_perfect_film_eV": -1.35, "absorption_in_the_perfect_film": {"cross-section_in_Mb_at_every_0.5_eV_from_528_eV": {"r²SCAN, whole hole": "0.00 0.00 0.00 0.00 0.00 0.00 0.00 0.00 0.03 0.10 0.26 0.46 0.66 0.81 0.81 0.88 1.02 1.14 1.13 1.06 1.03 0.94 0.84 0.77 0.72 0.64 0.58 0.57 0.52 0.44 0.41 0.39 0.35 0.32 0.29 0.28 0.29 0.30 0.29 0.30 0.32", "r²SCAN, half a hole": "0.00 0.00 0.00 0.00 0.00 0.00 0.00 0.01 0.06 0.13 0.23 0.34 0.46 0.55 0.63 0.77 0.92 1.02 1.06 1.13 1.19 1.19 1.18 1.15 1.04 0.87 0.81 0.79 0.70 0.63 0.58 0.51 0.46 0.40 0.35 0.35 0.35 0.34 0.34 0.36 0.37", "LAK, whole hole": "0.00 0.00 0.00 0.00 0.00 0.00 0.00 0.01 0.03 0.12 0.29 0.47 0.63 0.76 0.80 0.95 1.09 1.10 1.02 0.98 0.98 0.88 0.80 0.74 0.70 0.63 0.57 0.56 0.51 0.42 0.39 0.38 0.34 0.32 0.29 0.28 0.28 0.28 0.28 0.30 0.32"}, "peaks_in_eV_(and_Mb)": {"r²SCAN, whole hole": "536.7 (1.15)", "r²SCAN, half a hole": "538.3 (1.20)", "LAK, whole hole": "536.2 (1.11)"}, "edge_eV": {"r²SCAN, whole hole": 532.96, "r²SCAN, half a hole": 533.09, "LAK, whole hole": 532.9}, "mean_energy_eV": {"r²SCAN, whole hole": 538.96, "r²SCAN, half a hole": 539.54, "LAK, whole hole": 538.94}}, "absorption_with_the_defect": {"cross-section_in_Mb_at_every_0.5_eV_from_528_eV": {"r²SCAN, whole hole": "0.00 0.00 0.00 0.00 0.01 0.07 0.17 0.26 0.37 0.53 0.72 0.78 0.76 0.73 0.69 0.73 0.80 0.87 0.89 0.77 0.68 0.65 0.57 0.45 0.39 0.37 0.37 0.39 0.45 0.48 0.48 0.47 0.48 0.51 0.48 0.40 0.34 0.34 0.40 0.42 0.39", "r²SCAN, half a hole": "0.00 0.00 0.00 0.01 0.03 0.08 0.13 0.20 0.29 0.41 0.54 0.71 0.83 0.81 0.77 0.76 0.83 0.97 0.99 0.92 0.93 0.90 0.75 0.61 0.52 0.47 0.46 0.52 0.57 0.55 0.55 0.56 0.60 0.63 0.55 0.44 0.41 0.45 0.48 0.46 0.42", "LAK, whole hole": "0.00 0.00 0.00 0.00 0.02 0.09 0.18 0.26 0.38 0.55 0.73 0.80 0.78 0.73 0.70 0.73 0.78 0.84 0.83 0.72 0.66 0.62 0.54 0.44 0.38 0.36 0.35 0.38 0.45 0.50 0.48 0.45 0.45 0.46 0.42 0.36 0.32 0.34 0.40 0.41 0.37"}, "peaks_in_eV_(and_Mb)": {"r²SCAN, whole hole": "533.5 (0.78), 536.8 (0.90), 544.6 (0.51), 547.4 (0.42)", "r²SCAN, half a hole": "534.1 (0.83), 536.8 (1.00), 544.4 (0.63), 547.0 (0.48)", "LAK, whole hole": "533.5 (0.80), 536.7 (0.85), 542.6 (0.50), 547.3 (0.41)"}, "edge_eV": {"r²SCAN, whole hole": 531.44, "r²SCAN, half a hole": 531.81, "LAK, whole hole": 531.46}, "mean_energy_eV": {"r²SCAN, whole hole": 538.71, "r²SCAN, half a hole": 539.11, "LAK, whole hole": 538.6}}, "change_from_the_perfect_film_eV": {"edge": {"r²SCAN, whole hole": -1.52, "r²SCAN, half a hole": -1.28, "LAK, whole hole": -1.43}, "mean energy": {"r²SCAN, whole hole": -0.26, "r²SCAN, half a hole": -0.43, "LAK, whole hole": -0.34}}, "run_times": ["r²SCAN ground state, with core levels and field gradients, in VASP, 2 runs (179 to 180 atoms): 312 to 735 s each on 16 vCPUs (AMD EPYC, Intel Xeon).", "r²SCAN single point with a core hole, and its absorption at that density, in VASP, 2 runs (179 to 180 atoms): 3,111 to 3,339 s each on 16 vCPUs (AMD EPYC, Intel Xeon).", "r²SCAN single point with half a core hole, and its absorption at that density, in VASP, 2 runs (179 to 180 atoms): 2,573 to 2,723 s each on 16 vCPUs (AMD EPYC, Intel Xeon).", "LAK single point with a core hole, and its absorption at that density, in VASP, 2 runs (179 to 180 atoms): 1,810 to 2,249 s each on 16 vCPUs (Intel Xeon).", "LAK ground state, with core levels and field gradients, in VASP, 2 runs (179 to 180 atoms): 624 to 1,049 s each on 16 vCPUs (AMD EPYC, Intel Xeon)."]}